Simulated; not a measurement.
{"formula": "BaSnO3", "space_group": "Pm-3m", "property": "the elastic constants, and the bulk, shear and Young's moduli", "method": {"name": "small strains, starting from the crystal as relaxed in r²SCAN", "program": "VASP 6.6.1", "run_in": "r²SCAN", "as_run": ["VASP strained the relaxed crystal, in r²SCAN."], "in_general": "The cell is strained slightly along each independent direction, its atoms are relaxed, and the elastic constants are read from the stresses, in the ground state's own method and magnetic order. The moduli are Hill's means for a dense polycrystal at 0 K. They say how a perfect crystal gives at first, and nothing of when it yields or breaks. Our DFT code, VASP or ABINIT gives the forces and stresses, and our own scripts fit the constants to them. Outside our DFT code they also relax the atoms, and they correct VASP's stress for its cutoff."}, "notes": ["VASP strained the relaxed crystal, in r²SCAN."], "structure": {"cell": {"a": 4.133}, "sites": [["Ba", "1a", 0, 0, 0], ["Sn", "1b", 0.5, 0.5, 0.5], ["O", "3c", 0, 0.5, 0.5]], "relaxed_in": "r²SCAN", "starting_structure": "a measured one from the Crystallography Open Database"}, "values": {"bulk_modulus_in_GPa": 158, "shear_modulus_in_GPa": 103, "Young's_modulus_in_GPa": 253}, "notes_on_the_results": {"notes": ["Elastic constants in GPa (atoms relaxed under strains of about 1%): C₁₁ = 292, C₁₂ = 90.7, C₄₄ = 104.", "A polycrystal, by Hill's mean: bulk modulus 158 GPa, shear modulus 103 GPa, Young's modulus 253 GPa, Poisson's ratio 0.23."]}, "run_times": {"this_calculation": ["The learned potential PET-OMat, finite-difference Hessian to precondition DFT's relaxation, 2 runs (5 atoms): 1 s each on 4 vCPUs (AMD EPYC).", "VASP, r²SCAN relaxation in a fixed cell for the elastic constants, 2 runs (5 atoms, 256 k-points, 1 step): 47 to 48 s each on 4 vCPUs (AMD EPYC).", "Together these used 6.5 vCPU-minutes."]}}